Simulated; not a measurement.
{"formula": "CaZn2Sb2", "space_group": "P-3m1", "property": "band gap under pressure", "method": {"name": "r²SCAN+rVV10, from cells of slightly less and more volume with the shape and atoms relaxed, at 0 K", "program": "dft", "known_error": "In our tests of r²SCAN on nine mostly stiff crystals without moments, the gap's dE/d ln V was on average 1.0 eV from the measured one and its dE/dP 7 meV per GPa, though a soft crystal's error per GPa can be many times that."}, "notes": ["The remaining notes are on the crystal's structure and ground state.", "With spin–orbit coupling a gap in r²SCAN+rVV10 is usually too narrow, so it needn't be nearer the real one than the gap without."], "caution": "Some of these results are doubtful; see the notes after them.", "structure": {"cell": {"a": 4.42, "c": 7.414}, "sites": [["Ca", "1a", 0, 0, 0], ["Zn", "2d", "1/3", "2/3", 0.3683], ["Sb", "2d", "1/3", "2/3", 0.7421]], "relaxed_in": "r²SCAN+rVV10", "starting_structure": "a measured one from the Crystallography Open Database"}, "values": {"gap_slope_with_pressure_meV_per_GPa": 38.3, "gap_slope_with_log_volume_eV": -2.0, "least_direct_gap_slope_with_log_volume_eV": -2.0, "hydrostatic_bulk_modulus_GPa": 52.3}, "ground_state": {"method": "r²SCAN+rVV10", "program": "dft", "energy_above_hull_meV_per_atom": 0, "band_gap_eV": 0.16, "band_gap_with_spin_orbit_eV": 0.0, "magnetic_order": "none"}, "notes_on_the_results": {"notes": ["With 1% less and more volume (steps of 0.01 in ln V), and the shape and atoms relaxed, the pressure changes by +0.53 and −0.51 GPa, which is a bulk modulus of 52.3 GPa. Each 1% of volume changes a by 0.29% and c by 0.41%.", "The r²SCAN+rVV10 gap changes by +20 meV when squeezed and by −20 meV when stretched, so dE/d ln V is −2.00 eV and dE/dP is 38.3 meV per GPa.", "The gap stays direct, so the least direct gap has nearly the same slope.", "Spin–orbit coupling closes the gap in r²SCAN+rVV10, so these values, which leave it out, may be far off.", "The remaining notes are on the crystal's structure and ground state.", "In r²SCAN+rVV10, a gap as narrow as this crystal's is often half the real one, or less."]}, "run_times": {"this_property": ["r²SCAN+rVV10 relaxation in a fixed cell, 3 runs (5 atoms, 375 k-points): from 11 s (1 step) to 27 s (3 steps) on 4 vCPUs (AMD EPYC), summing to 51 s.", "r²SCAN+rVV10 relaxation in a fixed cell, 4 runs (5 atoms, 375 k-points): from 6 s (1 step) to 13 s (4 steps) on 16 vCPUs, summing to 39 s.", "r²SCAN+rVV10 single point with band energies, 3 runs (5 atoms, 240 k-points): from 10 s (bands at 131 k-points) to 13 s (bands at 139 k-points) on 4 vCPUs (AMD EPYC), summing to 34 s.", "Together these used 16 vCPU-minutes."]}}